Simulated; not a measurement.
{"material": "amorphous Si₆₈K₂₂P₁₀ oxide", "family": "silicate glasses and oxynitrides", "design": {"base": "Si", "second": "P", "second_percent": 10, "third": "K", "third_percent": 22, "fourth": null, "fourth_percent": 0, "nitrogen": 0}, "nominal_atomic_percent": {"K": 8.09, "O": 63.24, "P": 3.68, "Si": 25.0}, "method": "One cell of this glass, which learned potentials quenched from the melt and DFT then relaxed. One cell's values scatter about the glass's. Springs kept the hot anions from pairing. So fast a quench leaves more disorder than a real glass has, and the composition may really crystallise or unmix. VASP then calculated the cells in r²SCAN+rVV10 at one k-point, without spin. A cell counts as relaxed if no force is over 0.15 eV/Å. A learned potential proposes how the ions follow a strain or a field, and directions in which it slides are pinned. That can leave one cell's modulus a fifth too high. The moduli are Voigt's averages, an upper bound. Neighbours are counted within 1.32 times the cation's usual distance to its three nearest anions, and their means are over the cations. The mean bond length averages each kind of bond's median. The formation energy is from the elements' crystals and molecules, whose runs had their own cutoff and k-meshes, with no correction. The electrons' responses are plain r²SCAN's. The spectrum is of independent electrons on a finer mesh, with the empty bands raised by HSE06's shift. Tauc's line is fitted where α is 30,000 to 200,000 per cm, and no gap is given where it ends well below the cells' lowest transitions. The index is at 633 nm, from ε∞ in a finite field, with that spectrum's dispersion.", "check_against_measurements": {"summary": "Against measurements on dense films and bulk glasses of oxides and oxynitrides, this method's mean error, and its root-mean-square error in a change, were: density 1% low and 5% (45 cases); Young's modulus 18% low and 21% (29 cases); index 1% high and 3% (34 cases); dielectric constant κ 3% low and 37% (76 cases); Tauc gap 13% low and 23% (31 cases, and 1 with no value). Over amorphous materials of all sorts, they were 1% high and 2% for 50 bond lengths, and 1% high and 13% for 53 coordination numbers. No formation energy or thermal conductivity was compared.", "properties": {"density": {"bar": "met", "least_change_taken_as_resolved": "12%"}, "Young's modulus": {"bar": "missed, with an error in a change of 21% (23% among films), against a bar of 11% and 64% for predicting no change", "least_change_taken_as_resolved": "26%"}, "refractive index": {"bar": "missed, with an error in a change of 4.1% among films, against a bar of 3.5% and 19% for predicting no change", "least_change_taken_as_resolved": "7%"}, "dielectric constant κ": {"bar": "missed, with an error in a change of 37% (45% among films), against a bar of 15% and 90% for predicting no change", "least_change_taken_as_resolved": "45%"}, "Tauc gap": {"bar": "missed, with an error in a change of 23%, against a bar of 9% and 39% for predicting no change", "least_change_taken_as_resolved": "26%"}, "mean bond length": {"bar": "missed, with an error in a change of 2.7% among films, against a bar of 2% and 22% for predicting no change", "least_change_taken_as_resolved": "4%"}, "mean coordination number": {"bar": "missed, with an error in a change of 13% (15% among films), against a bar of 10% and 69% for predicting no change", "least_change_taken_as_resolved": "17%"}}}, "atoms_in_the_cell": {"K": 9, "O": 64, "P": 3, "Si": 26}, "density_g_per_cm3": 2.266, "youngs_modulus_gpa": 46.714, "mean_coordination": 4.447, "mean_bond_length_angstrom": 1.98, "formation_energy_ev_per_atom": -2.833, "static_dielectric_constant": 5.036, "refractive_index": 1.47, "tauc_gap_ev": 6.513, "bulk_modulus_gpa": 28.557, "shear_modulus_gpa": 19.03, "electronic_dielectric_constant": 2.135, "hse06_gap_between_levels_at_gamma_ev": 5.254, "failures": [], "structure_from_the_learned_potential": {"cubic_cell_side_angstrom": 11.755, "positions_angstrom": {"K": [[5.962, 0.573, 1.822], [10.219, 6.427, 5.069], [3.4, 2.976, 4.428], [10.682, 6.02, 0.485], [2.14, 7.334, 3.288], [6.734, 8.627, 3.655], [1.688, 0.225, 1.468], [0.993, 3.604, 10.994], [4.706, 8.826, 0.631]], "O": [[6.609, 4.34, 9.954], [2.917, 1.194, 6.947], [5.678, 1.973, 9.38], [7.868, 5.529, 6.018], [1.549, 10.176, 11.105], [8.708, 8.649, 11.6], [6.881, 3.391, 7.458], [1.566, 0.068, 9.012], [8.552, 6.196, 10.571], [0.997, 9.266, 6.07], [8.202, 8.039, 6.41], [5.614, 4.27, 5.407], [11.097, 9.869, 3.976], [4.71, 11.67, 10.312], [4.393, 6.632, 9.209], [10.529, 2.43, 7.922], [3.864, 5.664, 4.04], [7.444, 6.063, 8.264], [10.947, 7.548, 2.737], [4.526, 11.197, 7.73], [0.052, 1.662, 3.341], [11.571, 5.492, 9.756], [8.127, 3.228, 5.053], [5.892, 6.858, 5.561], [2.224, 5.258, 8.78], [3.791, 5.814, 6.682], [4.473, 4.071, 8.446], [3.229, 1.844, 9.637], [0.124, 4.754, 7.221], [9.862, 1.244, 5.08], [6.274, 10.495, 5.106], [0.177, 9.723, 1.421], [8.896, 11.363, 11.742], [11.369, 3.55, 1.448], [7.371, 0.984, 4.063], [3.43, 10.777, 5.426], [10.525, 8.477, 7.016], [0.292, 2.591, 5.784], [0.056, 8.133, 11.201], [5.132, 1.073, 5.598], [9.386, 9.733, 2.074], [10.885, 0.948, 1.061], [6.822, 10.908, 8.899], [6.522, 7.777, 10.377], [6.1, 7.988, 7.702], [2.209, 8.325, 0.892], [1.834, 10.23, 3.732], [10.061, 1.95, 10.624], [7.403, 0.636, 6.653], [0.445, 0.017, 5.421], [9.302, 2.32, 2.784], [8.966, 10.499, 7.532], [4.132, 9.393, 3.335], [6.895, 10.062, 1.203], [8.781, 8.379, 9.02], [8.503, 1.138, 8.857], [4.709, 9.265, 9.493], [1.258, 2.629, 8.279], [4.568, 1.969, 11.737], [0.886, 7.183, 7.734], [3.629, 0.155, 3.173], [11.145, 11.391, 10.428], [8.988, 3.909, 9.269], [0.427, 9.607, 8.688]], "P": [[0.986, 8.92, 0.277], [3.402, 10.579, 3.846], [4.563, 1.47, 10.356]], "Si": [[2.241, 1.378, 8.402], [7.063, 6.895, 6.788], [7.959, 5.142, 9.48], [3.712, 5.502, 8.252], [8.159, 7.785, 10.378], [5.926, 3.491, 8.758], [0.313, 8.64, 7.418], [4.058, 0.16, 6.384], [9.045, 8.878, 7.515], [7.937, 11.668, 7.971], [9.488, 2.382, 9.159], [0.7, 10.704, 9.805], [6.573, 0.233, 5.311], [0.674, 5.736, 8.489], [10.193, 0.507, 11.412], [10.824, 2.25, 2.106], [0.069, 3.15, 7.291], [4.749, 5.72, 5.321], [0.626, 10.267, 4.845], [5.458, 7.842, 9.138], [5.244, 10.713, 9.06], [7.128, 4.099, 5.978], [11.463, 1.355, 4.898], [10.815, 9.096, 2.529], [8.663, 1.949, 4.233], [8.402, 9.972, 0.786]]}}, "structure_relaxed_by_dft": {"cubic_cell_side_angstrom": 11.723, "positions_angstrom": {"K": [[5.999, 0.634, 1.788], [10.213, 6.371, 5.084], [3.382, 2.967, 4.299], [10.612, 5.924, 0.489], [2.098, 7.358, 3.324], [6.736, 8.624, 3.618], [1.668, 0.172, 1.43], [1.391, 3.91, 11.123], [4.602, 8.855, 0.628]], "O": [[6.592, 4.317, 9.912], [2.895, 1.212, 6.969], [5.669, 1.955, 9.308], [7.846, 5.552, 5.987], [1.553, 10.041, 11.091], [8.659, 8.624, 11.591], [6.891, 3.382, 7.403], [1.645, 0.053, 9.079], [8.514, 6.185, 10.549], [1.018, 9.174, 6.018], [8.163, 8.062, 6.398], [5.603, 4.283, 5.364], [11.068, 9.808, 3.964], [4.685, 11.667, 10.291], [4.355, 6.607, 9.187], [10.461, 2.396, 7.883], [3.842, 5.663, 3.991], [7.407, 6.059, 8.232], [10.836, 7.481, 2.727], [4.519, 11.174, 7.7], [0.085, 1.59, 3.363], [11.556, 5.45, 9.764], [8.131, 3.261, 5.006], [5.868, 6.867, 5.52], [2.219, 5.205, 8.729], [3.775, 5.825, 6.637], [4.48, 4.064, 8.376], [3.238, 1.9, 9.644], [0.094, 4.724, 7.212], [9.83, 1.237, 5.079], [6.194, 10.501, 5.035], [0.191, 9.611, 1.431], [8.869, 11.329, 11.702], [11.496, 3.505, 1.49], [7.354, 1.017, 4.045], [3.397, 10.799, 5.397], [10.506, 8.451, 7.008], [0.307, 2.554, 5.797], [11.638, 8.12, 11.131], [5.105, 1.117, 5.581], [9.347, 9.725, 2.074], [10.869, 0.924, 1.072], [6.796, 10.856, 8.892], [6.486, 7.765, 10.34], [6.046, 7.978, 7.673], [2.096, 8.073, 0.813], [1.821, 10.246, 3.706], [10.012, 1.933, 10.608], [7.355, 0.615, 6.634], [0.412, 11.691, 5.47], [9.337, 2.34, 2.776], [8.965, 10.494, 7.53], [4.084, 9.34, 3.342], [6.843, 10.054, 1.196], [8.758, 8.365, 9.004], [8.441, 1.145, 8.85], [4.652, 9.248, 9.477], [1.208, 2.604, 8.328], [4.632, 2.027, 11.694], [0.89, 7.141, 7.728], [3.652, 0.139, 3.114], [11.15, 11.349, 10.419], [8.971, 3.911, 9.239], [0.471, 9.599, 8.63]], "P": [[0.918, 8.794, 0.249], [3.396, 10.561, 3.826], [4.578, 1.5, 10.327]], "Si": [[2.235, 1.389, 8.437], [7.029, 6.906, 6.757], [7.936, 5.137, 9.444], [3.7, 5.483, 8.2], [8.123, 7.773, 10.358], [5.927, 3.475, 8.698], [0.334, 8.597, 7.39], [4.036, 0.195, 6.372], [9.031, 8.873, 7.504], [7.899, 11.639, 7.961], [9.449, 2.374, 9.145], [0.732, 10.647, 9.8], [6.534, 0.259, 5.275], [0.663, 5.691, 8.476], [10.177, 0.498, 11.386], [10.867, 2.221, 2.116], [0.052, 3.117, 7.301], [4.728, 5.725, 5.276], [0.626, 10.216, 4.831], [5.41, 7.83, 9.114], [5.21, 10.691, 9.044], [7.119, 4.113, 5.934], [11.436, 1.319, 4.92], [10.754, 9.039, 2.525], [8.662, 1.963, 4.211], [8.356, 9.956, 0.788]]}}, "run_times": ["melt and quench on the learned potential PET-MAD-S 1.6 (with VASP's single points, to correct its pressure), 6 runs (101 to 102 atoms): 7,826 to 13,960 s each on 4 vCPUs (AMD EPYC).", "r²SCAN+rVV10 relaxation in VASP, 6 runs (101 to 102 atoms): 372 to 1,907 s each on 16 vCPUs (AMD EPYC).", "r²SCAN response to a field in VASP, 4 runs (101 to 102 atoms): 1,896 to 2,676 s each on 16 vCPUs (AMD EPYC).", "r²SCAN response to a field in VASP (again, by damped steps, as the Born charges had missed their sum rule) (101 atoms): 2,874 s on 16 vCPUs (AMD EPYC).", "r²SCAN+rVV10 force constants in VASP, 4 runs (101 to 102 atoms): 452 to 843 s each on 16 vCPUs (AMD EPYC, Intel Xeon).", "r²SCAN+rVV10 elastic constants in VASP, 6 runs (101 to 102 atoms): 938 to 1,898 s each on 16 vCPUs (AMD EPYC, Intel Xeon).", "HSE06 levels in VASP, 4 runs (101 to 102 atoms): 198 to 318 s each on 16 vCPUs (AMD EPYC).", "r²SCAN optical spectrum in VASP, 4 runs (101 to 102 atoms): 793 to 1,054 s each on 16 vCPUs (AMD EPYC)."]}